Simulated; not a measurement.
{"formula": "V2AlC", "space_group": "P6_3/mmc", "property": "the optical frequencies, with the atoms that move in each", "method": {"name": "lattice dynamics at Γ, starting from the crystal as relaxed in PBE0", "program": "our DFT code", "run_in": "PBE0", "as_run": ["Our DFT code calculated the vibrations at Γ from displacements in PBE0, for the relaxed crystal. No second code here has checked a metal's vibrations in a hybrid."], "in_general": "The harmonic frequencies at the zone centre of the primitive cell are calculated in the ground state's own method and magnetic order, for a metal or an insulator. They leave out the longitudinal shift, anharmonicity and the rest of the zone, so they can't show that a crystal is stable. Against 15 or more crystals' measurements, r²SCAN's and HSE06's highest frequency was typically 2 or 3% off, more if soft. Our DFT code gives the force constants, or VASP the forces on displaced atoms, from which our own scripts take them. The scripts impose the crystal's symmetry and the acoustic sum rule, and find the modes."}, "caution": "Some of these results are doubtful; see the notes after them.", "values": {"lowest_optical_vibration_at_Γ_in_cm⁻¹": 115, "highest_vibration_at_Γ_without_the_longitudinal_shift_in_cm⁻¹": 721}, "structure": {"cell": {"a": 2.869, "c": 13.012}, "sites": [["V", "4f", "1/3", "2/3", 0.5848], ["Al", "2c", "1/3", "2/3", 0.25], ["C", "2a", 0, 0, 0]], "relaxed_in": "PBE0", "starting_structure": "a calculated one from the Materials Project"}, "notes_on_the_results": {"notes": ["Our DFT code calculated the vibrations at Γ from displacements in PBE0, for the relaxed crystal. No second code here has checked a metal's vibrations in a hybrid.", "Optical vibrations at Γ in cm⁻¹, each with the element that has the largest share of its kinetic energy: 115 (×2, 90% V), 167 (×2, 89% Al), 171 (90% V), 203 (×2, 81% Al), 235 (×2, 100% V), 255 (58% Al), 267 (×2, 89% V), 357 (81% Al), 393 (58% V), 396 (100% V), 689 (90% C), 691 (90% C), 720 (×2, 90% C), 721 (×2, 90% C).", "Each element's frequency in cm⁻¹, if one of its atoms moved in every primitive cell, all in step, with the other atoms held, as a root mean square over sites and directions: V 275, Al 237 and C 675. That leaves out the forces between an atom and its own copies, the nearest 2.9 Å away, so an atom that moved alone could be far faster. The root mean square of all the frequencies at Γ, with the three acoustic ones as zero, is 407 cm⁻¹.", "The forces are far from proportional to the displacements, so these frequencies are rough."], "on_the_method": {"caveats": ["The forces are far from proportional to the displacements, so these frequencies are rough."]}}, "run_times": {"this_calculation": ["Our DFT code, PBE0 finite-difference Γ-point phonons with their ground state, with its SCF unconverged (8 atoms, 1,156 k-points): 5.0 h on 32 vCPUs (Intel Xeon).", "Our DFT code, PBE0 finite-difference Γ-point phonons with their ground state (8 atoms, 1,156 k-points): 2.1 h on 32 vCPUs (Intel Xeon).", "Our DFT code, r²SCAN single point with band energies (8 atoms, 588 k-points, bands at 192 k-points): 7 s on 4 vCPUs (AMD EPYC).", "Together these used 229 vCPU-hours."]}}